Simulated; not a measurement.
{"formula": "AcH(CN2)", "space_group": "Cmcm", "property": "Bader charges", "method": {"name": "r²SCAN, with Bader's analysis of the density", "program": "our DFT code", "known_error": "In our tests on over 100 crystals, our DFT code's and VASP's mean charges of an element differed by 0.01 e in the median, and by about 0.3 e at most, in perchlorates, where our DFT code's match a calculation with all the electrons."}, "notes": ["A Bader charge is not an oxidation state: in a salt it's usually smaller, and in an alloy it also counts how the atoms share the space.", "Our own script averages the atoms' charges, and gives any maximum of the density on a bond between two like atoms of a non-metal or metalloid to those atoms.", "The values leave out spin–orbit coupling.", "The remaining notes are on the crystal's structure and ground state.", "Another structure of this formula may hold other molecules, as an isomer does, and then isn't a form of the same compound.", "The gap in r²SCAN is typically 20 to 30% too narrow, by our tests."], "values": {"mean_charges_e": {"Ac": 2.25, "C": 1.72, "N": -1.65, "H": -0.68}, "mean_basin_volumes_Å3": {"Ac": 22.6, "C": 6.2, "N": 15.7, "H": 12.4}}, "structure": {"cell": {"a": 4.095, "b": 8.945, "c": 7.943}, "sites": [["Ac", "4c", 0, 0.2825, 0.25], ["C", "4a", 0, 0, 0], ["N", "8f", 0, 0.1296, 0.55], ["H", "4c", 0, 0.5824, 0.25]], "relaxed_in": "r²SCAN", "starting_structure": "a calculated one from the Alexandria database"}, "ground_state": {"method": "r²SCAN", "program": "our DFT code", "energy_above_hull_meV_per_atom": 10, "magnetic_order": "none"}, "notes_on_the_results": {"notes": ["The remaining notes are on the crystal's structure and ground state.", "The crystal lies 10 meV per atom above another structure of this formula, one built by analogy with a form of LaCN₂Cl, in space group P2_1/m."]}, "run_times": {"this_property": ["Our DFT code, r²SCAN single point with Bader charges (10 atoms, 320 k-points): 9 s on 4 vCPUs (AMD EPYC)."]}}